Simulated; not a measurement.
{"formula": "Rb2KPuF6", "space_group": "P2_1/c", "property": "magnetic ordering temperature, exchange couplings and magnons", "method": {"name": "r²SCAN+U (U = 1 eV on Pu) fit to collinear orders' energies, with a classical Monte Carlo", "program": "The DFT code and UppASD 6.0.2", "known_error": "Our tests had too few crystals with such spins to give its error."}, "notes": ["These values belong to the calculated collinear order, which may well not be the real one, and another order would have others.", "The couplings are from the energies of collinear orders, with the relaxed crystal held. 15 runs were made, in cells of up to 40 atoms. The k-meshes have 12 to 24 points.", "The remaining notes are on the crystal's structure and ground state.", "With spin–orbit coupling a gap in r²SCAN+U is usually too narrow, so it needn't be nearer the real one than the gap without.", "r²SCAN+U can choose the wrong magnetic order, or give one to a crystal that really has none."], "caution": "The crystal's structure or ground state is in some doubt; see the notes after the results.", "structure": {"cell": {"a": 6.597, "b": 6.781, "c": 11.255, "beta": 124.24}, "sites": [["Rb", "4e", 0.2261, 0.0499, 0.7455], ["K", "2a", 0, 0, 0], ["Pu", "2d", 0.5, 0, 0.5], ["F", "4e", 0.1691, 0.1919, 0.4477], ["F", "4e", 0.2487, 0.7323, 0.4361], ["F", "4e", 0.3739, 0.0489, 0.2677]], "relaxed_in": "r²SCAN+U (U = 1 eV on Pu)", "starting_structure": "a calculated one from the Alexandria database"}, "values": {"curie_temperature_K": null}, "ground_state": {"method": "r²SCAN+U", "program": "dft", "energy_above_hull_meV_per_atom": 30, "magnetic_order": "ferromagnetic", "kind_of_order_is_decided_in_this_method": false}, "notes_on_the_results": {"notes": ["Because of the f moments of Pu, none of the figures below is given as a value.", "They are fitted to E = −Σ J e·e over pairs of unit vectors, so a positive J favours parallel spins. There are 5 couplings, out to 9.3 Å, which take in those of longer bonds. Of the couplings, 1 is too small to tell from none, and taken as none. The fit misses the energies by 0.00 meV per spin, where those energies span 0.03 meV per spin. The spins are Pu 5.0 μB, by the orders' net moments. Spin–orbit coupling is left out, and the functional describes the f moments of Pu badly, so what follows may be far from the truth.", "No coupling reaches 0.01 meV, so its spins are as good as free, and there are no values.", "The remaining notes are on the crystal's structure and ground state.", "The ground state's moments on plutonium are the spins alone, without the orbital moments that spin–orbit coupling brings. The real moments on plutonium, and their order, may be quite different, or they may vanish.", "The magnetic order is undecided, since the lowest states are too close to rank with confidence."]}, "run_times": {"this_property": ["r²SCAN+U single point, 14 runs (spin-polarised): from 30 s (40 atoms, 12 k-points) to 1.8 min (40 atoms, 18 k-points) on 16 vCPUs, summing to 18 min.", "r²SCAN+U single point (20 atoms, 24 k-points, spin-polarised): 1.8 min on 4 vCPUs (Intel Xeon).", "Together these used 4.8 vCPU-hours."]}}